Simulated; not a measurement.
{"formula": "Sc3IrGa3Si2", "space_group": "P-62m", "property": "surface energy and work function", "of": {"face": "(1 0 -1 0)", "termination": "Sc, with Si at 0.47 Å beneath it as cut"}, "method": {"name": "r²SCAN on a slab", "program": "dft", "known_error": "In our r²SCAN tests, work functions were 0.2 eV too low on average and up to 0.7 (37 faces of 16 crystals), and five elements' mean surface energies within 21% of measurement; compounds' are untested."}, "notes": ["The surface stress is rough: in our test on one face of a metal, it went from 0.8 to 1.9 N/m with the mesh and the thickness.", "The cut breaks 15.0 Sc–Ga (3.01 Å), 15.0 Sc–Sc (3.43 Å), 15.0 Sc–Si (2.83 Å) and 7.5 Ga–Si (2.54 Å) bonds per nm², for the two new faces together.", "The slab is bare and stoichiometric. A learned potential (PET-OMat) chose its cut and starting positions, from which r²SCAN relaxed it. A reconstruction may have been missed, and no other thickness was tried.", "The values leave out spin–orbit coupling."], "structure": {"cell": {"a": 6.591, "c": 4.04}, "sites": [["Sc", "3f", 0.4159, 0, 0], ["Ir", "1a", 0, 0, 0], ["Ga", "3g", 0.7548, 0, 0.5], ["Si", "2d", "1/3", "2/3", 0.5]], "relaxed_in": "r²SCAN", "starting_structure": "a calculated one from the Alexandria database", "slab": {"atoms": 27, "thickness_A": 17.1, "surface_cell": {"a": 4.04, "b": 6.59, "gamma": 90.0}}}, "values": {"surface_energy_J_per_m2": 1.37, "work_function_eV": 3.57, "tensile_surface_stress_averaged_over_directions_N_per_m": 1.4, "outer_atoms_move_out_from_slab_middle_A": {"Sc": -0.16}}, "ground_state": {"method": "r²SCAN", "program": "dft", "energy_above_hull_meV_per_atom": 9, "magnetic_order": "none"}, "run_times": {"this_property": ["The learned potential PET-OMat, first guess at the structure, which DFT may not use (9 atoms): 12 s on 4 vCPUs (AMD EPYC).", "The learned potential PET-OMat, screening and relaxations of candidate slabs, 3 runs (at most 112 atoms): from 26 s (1 face) to 5.0 min (11 faces) on 16 vCPUs (AMD EPYC), summing to 6.5 min.", "r²SCAN relaxation in a fixed cell, 5 runs (cell with vacuum): from 29 s (27 atoms, 54 k-points, 5 steps) to 3.3 min (72 atoms, 18 k-points, 5 steps) on 16 vCPUs, summing to 8.6 min.", "r²SCAN single point, 7 runs: from 20 s (27 atoms, 81 k-points, cell with vacuum) to 4.1 min (72 atoms, 36 k-points, cell with vacuum) on 16 vCPUs, summing to 13 min.", "r²SCAN single point, 3 runs (9 atoms): from 61 s (1,377 k-points) to 4.2 min (1,260 k-points) on 4 vCPUs (Intel Xeon), summing to 8.1 min.", "Together these used 8.0 vCPU-hours.", "These runs were for 5 cuts of its faces together."]}}